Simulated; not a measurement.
{"material": "Si₀.₂₈₁₂₅Ge₀.₇₁₈₇₅/Si₀.₁₂₅Ge₀.₈₇₅ on Si(001)", "family": "junctions of silicon, germanium and tin", "design": {"substrate": "Si", "face": "001", "first": "Si0.28125Ge0.71875", "second": "Si0.125Ge0.875"}, "junction": "Si₀.₂₈₁₂₅Ge₀.₇₁₈₇₅/Si₀.₁₂₅Ge₀.₈₇₅ on Si(001)", "substrate": "Si", "face": "001", "method": "VASP. Each layer is strained to the substrate's lattice and relaxed in r²SCAN+rVV10. Its band edges are HSE06's, plus the shift that spin–orbit coupling gives the valence edge in r²SCAN. A superlattice of the two, relaxed in r²SCAN, lines them up. An alloy's conduction edge is the centre of its lowest unfolded valley. Its valence edge comes from the centre of its cell's three top levels, split again by the standard three-band formula, with its parents' calculated splitting under this strain and the cell's own strength of spin–orbit coupling.", "check_against_measurements": {"summary": "Against 19 measured junctions on (001), the barrier for holes missed by 0.10 eV on average, which passed narrowly. Most were measured by only one laboratory each, 17 have pure silicon as one side, and only three differ in tin, by up to 10%. The four barriers for electrons all join silicon to alloys with at most 35% germanium, so those in germanium-rich or tin alloys are unchecked, as are junctions of germanium with its tin alloys, the (110) face and the gaps.", "properties": {"barrier for holes": {"bar": "met", "least_change_taken_as_resolved": "0.2 eV"}, "barrier for electrons": {"bar": "missed, with only four measured junctions against the six needed, though those were 0.05 eV off on average", "least_change_taken_as_resolved": "0.2 eV"}}}, "limits": "The atoms are at rest and the interfaces abrupt. Each layer is taken as coherent and uniform, whether or not it could be grown so. This method's gaps are mostly too small, by up to about 0.3 eV in cubic III–V compounds, 0.5 in cubic II–VI ones and 0.9 in ZnO, so it can close a narrow gap that is really open. Against the centre of the top levels in cells of 256 atoms, in r²SCAN without spin–orbit coupling, an alloy's valence edge was mostly within 0.04 eV, but up to 0.12 too low in alloys of very unlike anions, whose highest, partly localised level lay up to 0.18 above it. The small cell also mixes the valleys, so the conduction edge can lie 0.3 eV above the cell's lowest level, and is then uncertain by about 0.1.", "definition": "A barrier is the step in energy that a carrier meets in passing from the first layer into the second, as the mean of the superlattice's two interfaces. For electrons it is the second layer's conduction edge less the first's, and for holes the first layer's valence edge less the second's.", "barriers_eV": {"HSE06": {"electrons": 0.07, "holes": -0.154}, "HSE06 with spin–orbit coupling": {"electrons": 0.07, "holes": -0.166}}, "alignment_as_calculated": "of type II, with electrons in the first layer and holes in the second, whose edges lie 0.46 eV apart, though its smaller barrier is near enough to zero for the method's error to change the type", "first_layer": {"material": "Si0.28125Ge0.71875", "cell": "one special quasirandom structure of 32 atoms", "unstrained_a_by_Vegards_law_A": 5.589, "mean_strain_in_plane_percent": -2.81, "strain_along_growth_axis_percent": 1.82, "mean_tensile_stress_in_plane_GPa": -4.6, "mean_bond_lengths_A": {"Ge–Ge": 2.412, "Si–Ge": 2.372, "Si–Si": 2.338}, "band_gap_eV": {"HSE06": 0.706, "HSE06 with spin–orbit coupling": 0.63}, "HSE06_valleys_above_conduction_edge_eV": {"Δ": [0.0, 0.0, 0.41], "X": [0.17, 0.14, 0.51], "L": [0.4, 0.41, 0.38, 0.4], "Γ": [1.32]}, "splitting_of_top_two_valence_bands_from_its_parents_under_this_strain_eV": 0.122, "small_cells_own_highest_level_above_the_valence_edge_eV": -0.002, "structure_before_relaxing": {"cell_A": [[7.682, 0.0, 0.0], [0.0, 7.682, 0.0], [0.0, 0.0, 11.481]], "symbols": ["Si", "Si", "Si", "Ge", "Ge", "Si", "Ge", "Ge", "Ge", "Ge", "Ge", "Si", "Ge", "Ge", "Ge", "Si", "Ge", "Si", "Ge", "Ge", "Ge", "Ge", "Ge", "Ge", "Si", "Ge", "Ge", "Ge", "Ge", "Ge", "Ge", "Si"], "positions_A": [[0.0, 0.0, 0.718], [1.92, 0.0, 2.153], [1.92, 1.92, 3.588], [0.0, 1.92, 5.023], [0.0, 0.0, 6.458], [1.92, 0.0, 7.893], [1.92, 1.92, 9.329], [0.0, 1.92, 10.764], [0.0, 3.841, 0.718], [1.92, 3.841, 2.153], [1.92, 5.762, 3.588], [0.0, 5.762, 5.023], [0.0, 3.841, 6.458], [1.92, 3.841, 7.893], [1.92, 5.762, 9.329], [0.0, 5.762, 10.764], [3.841, 0.0, 0.718], [5.762, 0.0, 2.153], [5.762, 1.92, 3.588], [3.841, 1.92, 5.023], [3.841, 0.0, 6.458], [5.762, 0.0, 7.893], [5.762, 1.92, 9.329], [3.841, 1.92, 10.764], [3.841, 3.841, 0.718], [5.762, 3.841, 2.153], [5.762, 5.762, 3.588], [3.841, 5.762, 5.023], [3.841, 3.841, 6.458], [5.762, 3.841, 7.893], [5.762, 5.762, 9.329], [3.841, 5.762, 10.764]]}, "structure_after_relaxing": {"cell_A": [[7.682, 0.0, 0.0], [0.0, 7.682, 0.0], [0.0, 0.0, 11.381]], "symbols": ["Si", "Si", "Si", "Ge", "Ge", "Si", "Ge", "Ge", "Ge", "Ge", "Ge", "Si", "Ge", "Ge", "Ge", "Si", "Ge", "Si", "Ge", "Ge", "Ge", "Ge", "Ge", "Ge", "Si", "Ge", "Ge", "Ge", "Ge", "Ge", "Ge", "Si"], "positions_A": [[0.006, -0.025, 0.741], [1.894, 0.012, 2.13], [1.919, 1.895, 3.512], [0.029, 1.912, 4.943], [0.029, -0.026, 6.401], [1.918, -0.013, 7.836], [1.916, 1.889, 9.237], [0.005, 1.88, 10.7], [0.009, 3.863, 0.689], [1.943, 3.827, 2.13], [1.894, 5.788, 3.547], [0.004, 5.77, 4.968], [0.004, 3.867, 6.366], [1.911, 3.853, 7.837], [1.92, 5.793, 9.287], [0.009, 5.797, 10.702], [3.837, -0.027, 0.746], [5.789, -0.012, 2.106], [5.762, 1.891, 3.513], [3.811, 1.905, 4.942], [3.81, 0.001, 6.424], [5.762, -0.009, 7.831], [5.766, 1.917, 9.26], [3.836, 1.935, 10.699], [3.831, 3.869, 0.696], [5.739, 3.854, 2.104], [5.789, 5.793, 3.551], [3.838, 5.776, 4.968], [3.838, 3.839, 6.391], [5.771, 3.851, 7.832], [5.762, 5.767, 9.312], [3.831, 5.751, 10.702]]}}, "second_layer": {"material": "Si0.125Ge0.875", "cell": "one special quasirandom structure of 32 atoms", "unstrained_a_by_Vegards_law_A": 5.623, "mean_strain_in_plane_percent": -3.4, "strain_along_growth_axis_percent": 2.38, "mean_tensile_stress_in_plane_GPa": -5.6, "mean_bond_lengths_A": {"Ge–Ge": 2.409, "Si–Ge": 2.372, "Si–Si": 2.337}, "band_gap_eV": {"HSE06": 0.622, "HSE06 with spin–orbit coupling": 0.534}, "HSE06_valleys_above_conduction_edge_eV": {"Δ": [0.0, 0.0, 0.54], "X": [0.18, 0.17, 0.66], "L": [0.24, 0.23, 0.24, 0.25], "Γ": [0.93]}, "splitting_of_top_two_valence_bands_from_its_parents_under_this_strain_eV": 0.142, "small_cells_own_highest_level_above_the_valence_edge_eV": 0.001, "structure_before_relaxing": {"cell_A": [[7.682, 0.0, 0.0], [0.0, 7.682, 0.0], [0.0, 0.0, 11.617]], "symbols": ["Si", "Si", "Ge", "Ge", "Ge", "Ge", "Ge", "Ge", "Ge", "Ge", "Ge", "Ge", "Ge", "Ge", "Ge", "Ge", "Ge", "Ge", "Ge", "Si", "Ge", "Ge", "Ge", "Si", "Ge", "Ge", "Ge", "Ge", "Ge", "Ge", "Ge", "Ge"], "positions_A": [[0.0, 0.0, 0.726], [1.92, 0.0, 2.178], [1.92, 1.92, 3.63], [0.0, 1.92, 5.083], [0.0, 0.0, 6.535], [1.92, 0.0, 7.987], [1.92, 1.92, 9.439], [0.0, 1.92, 10.891], [0.0, 3.841, 0.726], [1.92, 3.841, 2.178], [1.92, 5.762, 3.63], [0.0, 5.762, 5.083], [0.0, 3.841, 6.535], [1.92, 3.841, 7.987], [1.92, 5.762, 9.439], [0.0, 5.762, 10.891], [3.841, 0.0, 0.726], [5.762, 0.0, 2.178], [5.762, 1.92, 3.63], [3.841, 1.92, 5.083], [3.841, 0.0, 6.535], [5.762, 0.0, 7.987], [5.762, 1.92, 9.439], [3.841, 1.92, 10.891], [3.841, 3.841, 0.726], [5.762, 3.841, 2.178], [5.762, 5.762, 3.63], [3.841, 5.762, 5.083], [3.841, 3.841, 6.535], [5.762, 3.841, 7.987], [5.762, 5.762, 9.439], [3.841, 5.762, 10.891]]}, "structure_after_relaxing": {"cell_A": [[7.682, 0.0, 0.0], [0.0, 7.682, 0.0], [0.0, 0.0, 11.514]], "symbols": ["Si", "Si", "Ge", "Ge", "Ge", "Ge", "Ge", "Ge", "Ge", "Ge", "Ge", "Ge", "Ge", "Ge", "Ge", "Ge", "Ge", "Ge", "Ge", "Si", "Ge", "Ge", "Ge", "Si", "Ge", "Ge", "Ge", "Ge", "Ge", "Ge", "Ge", "Ge"], "positions_A": [[0.024, 0.006, 0.749], [1.904, 0.009, 2.138], [1.943, 1.889, 3.592], [0.004, 1.917, 5.03], [0.001, 0.004, 6.482], [1.928, 0.008, 7.916], [1.943, 1.917, 9.384], [0.004, 1.89, 10.822], [0.0, 3.837, 0.725], [1.929, 3.833, 2.16], [1.922, 5.793, 3.562], [0.005, 5.765, 5.03], [0.005, 3.837, 6.476], [1.924, 3.833, 7.922], [1.921, 5.765, 9.355], [0.004, 5.794, 10.824], [3.814, 0.027, 0.719], [5.779, 0.008, 2.137], [5.737, 1.915, 3.616], [3.835, 1.912, 5.025], [3.841, 0.028, 6.455], [5.754, 0.008, 7.915], [5.74, 1.912, 9.389], [3.838, 1.914, 10.798], [3.841, 3.812, 0.696], [5.753, 3.832, 2.16], [5.76, 5.766, 3.586], [3.836, 5.769, 5.027], [3.836, 3.813, 6.448], [5.758, 3.833, 7.921], [5.763, 5.769, 9.36], [3.838, 5.765, 10.8]]}}, "superlattice_before_relaxing": {"cell_A": [[7.682, 0.0, 0.0], [0.0, 7.682, 0.0], [0.0, 0.0, 34.343]], "symbols": ["Si", "Si", "Si", "Ge", "Ge", "Si", "Ge", "Ge", "Ge", "Ge", "Ge", "Si", "Ge", "Ge", "Ge", "Si", "Ge", "Si", "Ge", "Ge", "Ge", "Ge", "Ge", "Ge", "Si", "Ge", "Ge", "Ge", "Ge", "Ge", "Ge", "Si", "Si", "Si", "Si", "Ge", "Ge", "Ge", "Ge", "Si", "Ge", "Si", "Ge", "Ge", "Si", "Ge", "Ge", "Ge", "Si", "Si", "Ge", "Ge", "Ge", "Ge", "Ge", "Ge", "Ge", "Ge", "Ge", "Ge", "Ge", "Ge", "Ge", "Ge", "Ge", "Ge", "Ge", "Si", "Ge", "Ge", "Ge", "Si", "Ge", "Ge", "Ge", "Ge", "Ge", "Ge", "Ge", "Ge", "Si", "Si", "Ge", "Ge", "Ge", "Ge", "Ge", "Ge", "Ge", "Ge", "Ge", "Si", "Ge", "Ge", "Ge", "Ge"], "positions_A": [[0.006, 7.657, 0.741], [1.894, 0.012, 2.13], [1.919, 1.895, 3.512], [0.029, 1.912, 4.943], [0.029, 7.656, 6.401], [1.918, 7.669, 7.836], [1.916, 1.889, 9.237], [0.005, 1.88, 10.7], [0.009, 3.863, 0.689], [1.943, 3.827, 2.13], [1.894, 5.788, 3.547], [0.004, 5.77, 4.968], [0.004, 3.867, 6.366], [1.911, 3.853, 7.837], [1.92, 5.793, 9.287], [0.009, 5.797, 10.702], [3.837, 7.655, 0.746], [5.789, 7.67, 2.106], [5.762, 1.891, 3.513], [3.811, 1.905, 4.942], [3.81, 0.001, 6.424], [5.762, 7.673, 7.831], [5.766, 1.917, 9.26], [3.836, 1.935, 10.699], [3.831, 3.869, 0.696], [5.739, 3.854, 2.104], [5.789, 5.793, 3.551], [3.838, 5.776, 4.968], [3.838, 3.839, 6.391], [5.771, 3.851, 7.832], [5.762, 5.767, 9.312], [3.831, 5.751, 10.702], [0.006, 7.657, 12.122], [1.894, 0.012, 13.511], [1.919, 1.895, 14.893], [0.029, 1.912, 16.324], [0.009, 3.863, 12.07], [1.943, 3.827, 13.511], [1.894, 5.788, 14.928], [0.004, 5.77, 16.349], [3.837, 7.655, 12.127], [5.789, 7.67, 13.488], [5.762, 1.891, 14.895], [3.811, 1.905, 16.324], [3.831, 3.869, 12.077], [5.739, 3.854, 13.485], [5.789, 5.793, 14.932], [3.838, 5.776, 16.349], [0.024, 0.006, 17.821], [1.904, 0.009, 19.209], [1.943, 1.889, 20.664], [0.004, 1.917, 22.102], [0.001, 0.004, 23.554], [1.928, 0.008, 24.988], [1.943, 1.917, 26.456], [0.004, 1.89, 27.894], [0.0, 3.837, 17.797], [1.929, 3.833, 19.232], [1.922, 5.793, 20.634], [0.005, 5.765, 22.102], [0.005, 3.837, 23.548], [1.924, 3.833, 24.994], [1.921, 5.765, 26.427], [0.004, 5.794, 27.896], [3.814, 0.027, 17.791], [5.779, 0.008, 19.209], [5.737, 1.915, 20.688], [3.835, 1.912, 22.097], [3.841, 0.028, 23.527], [5.754, 0.008, 24.987], [5.74, 1.912, 26.461], [3.838, 1.914, 27.87], [3.841, 3.812, 17.768], [5.753, 3.832, 19.232], [5.76, 5.766, 20.658], [3.836, 5.769, 22.099], [3.836, 3.813, 23.52], [5.758, 3.833, 24.993], [5.763, 5.769, 26.432], [3.838, 5.765, 27.872], [0.024, 0.006, 29.335], [1.904, 0.009, 30.723], [1.943, 1.889, 32.177], [0.004, 1.917, 33.616], [0.0, 3.837, 29.311], [1.929, 3.833, 30.745], [1.922, 5.793, 32.148], [0.005, 5.765, 33.616], [3.814, 0.027, 29.305], [5.779, 0.008, 30.723], [5.737, 1.915, 32.201], [3.835, 1.912, 33.611], [3.841, 3.812, 29.282], [5.753, 3.832, 30.745], [5.76, 5.766, 32.172], [3.836, 5.769, 33.613]]}, "superlattice_after_relaxing": {"cell_A": [[7.682, 0.0, 0.0], [0.0, 7.682, 0.0], [0.0, 0.0, 34.343]], "symbols": ["Si", "Si", "Si", "Ge", "Ge", "Si", "Ge", "Ge", "Ge", "Ge", "Ge", "Si", "Ge", "Ge", "Ge", "Si", "Ge", "Si", "Ge", "Ge", "Ge", "Ge", "Ge", "Ge", "Si", "Ge", "Ge", "Ge", "Ge", "Ge", "Ge", "Si", "Si", "Si", "Si", "Ge", "Ge", "Ge", "Ge", "Si", "Ge", "Si", "Ge", "Ge", "Si", "Ge", "Ge", "Ge", "Si", "Si", "Ge", "Ge", "Ge", "Ge", "Ge", "Ge", "Ge", "Ge", "Ge", "Ge", "Ge", "Ge", "Ge", "Ge", "Ge", "Ge", "Ge", "Si", "Ge", "Ge", "Ge", "Si", "Ge", "Ge", "Ge", "Ge", "Ge", "Ge", "Ge", "Ge", "Si", "Si", "Ge", "Ge", "Ge", "Ge", "Ge", "Ge", "Ge", "Ge", "Ge", "Si", "Ge", "Ge", "Ge", "Ge"], "positions_A": [[0.006, 7.687, 0.739], [1.896, 0.025, 2.121], [1.919, 1.895, 3.516], [0.03, 1.913, 4.946], [0.03, 7.648, 6.394], [1.919, 7.664, 7.834], [1.917, 1.888, 9.235], [0.005, 1.88, 10.701], [0.009, 3.839, 0.682], [1.949, 3.812, 2.113], [1.899, 5.785, 3.522], [0.004, 5.767, 4.945], [0.004, 3.872, 6.361], [1.912, 3.855, 7.835], [1.922, 5.791, 9.29], [0.009, 5.795, 10.703], [3.836, 7.709, 0.73], [5.787, 7.682, 2.096], [5.762, 1.89, 3.518], [3.811, 1.902, 4.946], [3.81, -0.005, 6.422], [5.762, 7.669, 7.829], [5.765, 1.916, 9.259], [3.836, 1.936, 10.705], [3.829, 3.817, 0.661], [5.731, 3.84, 2.086], [5.783, 5.79, 3.525], [3.838, 5.775, 4.955], [3.838, 3.841, 6.386], [5.771, 3.852, 7.829], [5.761, 5.765, 9.315], [3.832, 5.747, 10.708], [0.006, 7.655, 12.121], [1.891, 0.009, 13.512], [1.914, 1.889, 14.894], [0.032, 1.885, 16.34], [0.009, 3.864, 12.073], [1.935, 3.831, 13.525], [1.885, 5.795, 14.946], [0.006, 5.794, 16.394], [3.838, 7.651, 12.132], [5.793, 7.666, 13.491], [5.768, 1.884, 14.899], [3.81, 1.897, 16.315], [3.83, 3.87, 12.093], [5.746, 3.857, 13.5], [5.799, 5.799, 14.951], [3.839, 5.783, 16.356], [0.03, -0.01, 17.789], [1.891, 0.004, 19.208], [1.937, 1.892, 20.65], [0.004, 1.92, 22.099], [-0.001, 0.006, 23.554], [1.931, 0.01, 24.988], [1.945, 1.919, 26.46], [0.003, 1.891, 27.901], [0.005, 3.851, 17.756], [1.922, 3.838, 19.216], [1.913, 5.791, 20.633], [0.001, 5.763, 22.104], [0.003, 3.836, 23.551], [1.927, 3.833, 24.993], [1.922, 5.765, 26.429], [0.004, 5.795, 27.901], [3.81, 0.008, 17.817], [5.793, 0.011, 19.198], [5.743, 1.918, 20.675], [3.835, 1.914, 22.081], [3.841, 0.03, 23.516], [5.751, 0.011, 24.988], [5.739, 1.915, 26.465], [3.839, 1.92, 27.878], [3.837, 3.831, 17.758], [5.761, 3.83, 19.207], [5.767, 5.763, 20.644], [3.838, 5.769, 22.086], [3.837, 3.813, 23.512], [5.755, 3.832, 24.993], [5.761, 5.769, 26.434], [3.838, 5.763, 27.878], [0.024, 0.008, 29.342], [1.91, 0.013, 30.722], [1.945, 1.881, 32.19], [0.004, 1.878, 33.63], [-0.001, 3.839, 29.322], [1.924, 3.833, 30.763], [1.923, 5.805, 32.152], [0.012, 5.806, 33.629], [3.815, 0.029, 29.303], [5.772, 0.008, 30.727], [5.734, 1.907, 32.216], [3.834, 1.923, 33.634], [3.842, 3.814, 29.3], [5.757, 3.834, 30.768], [5.758, 5.776, 32.192], [3.827, 5.758, 33.632]]}, "run_times": ["r²SCAN+rVV10 relaxation of a strained layer in VASP, 2 runs (32 atoms): 1,495 to 1,922 s each on 16 vCPUs (AMD EPYC).", "r²SCAN and HSE06 levels of a strained layer in VASP, 2 runs (32 atoms): 3,614 to 4,224 s each on 16 vCPUs (AMD EPYC).", "r²SCAN levels of a strained layer, without and with spin–orbit coupling, in VASP, 2 runs (32 atoms): 620 to 756 s each on 16 vCPUs (AMD EPYC, Intel Xeon).", "r²SCAN relaxation of the superlattice in VASP (96 atoms): 1,539 s on 60 vCPUs (AMD EPYC)."]}